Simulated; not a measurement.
{"formula": "Y6C3Cl5", "space_group": "C2/m", "property": "optical response and colour of a metal", "method": {"name": "r²SCAN", "program": "dft", "known_error": "In our tests on 21 metals, its reflectance near 633 nm missed the measured one by 4 percentage points in the median, but by 19 to 28 in copper, TiN and AuAl₂, and in an earlier test by 38 in VN."}, "notes": ["The spectrum is that of independent particles, without local fields or spin–orbit coupling. The free electrons' damping isn't calculated, but taken as 0.1 eV. The transitions between bands are smeared by 0.1 eV, and their lifetimes, which would smooth peaks and dips, are left out.", "A reflectance is a flat surface's at normal incidence, and the colour is that of its mirror reflection in daylight. They and ε are means over polarisations. The film is free-standing and has that mean ε, and the sunlight is AM1.5G. The sphere is far smaller than the wavelength, and a value for a range is a mean over photon energy.", "The lowest plasmon is taken as the first energy at which ε₁ rises through zero with an ε₂ under 2, or under 5 if that zero is sharp. The strongest peak of energy loss can lie far higher."], "values": {"unscreened_plasma_energy_of_free_electrons_eV": 2.13, "least_unscreened_plasma_energy_over_polarisations_eV": 0.63, "polarisation_of_plasmon_and_onset": "in the direction in which the crystal conducts best", "lowest_plasmon_eV": 1.02, "interband_onset_eV": null, "width_of_clear_window_above_plasmon_eV": 0.37, "reflectance_percent": {"450 nm": 18, "550 nm": 22, "633 nm": 24, "650 nm": 24}, "permittivity_at_633_nm": {"ε1": 6.5, "ε2": 4.4}, "interband_ε2": {"0.5 eV": 2.0, "0.75 eV": 0.62, "1 eV": 0.44, "1.25 eV": 0.15, "1.5 eV": 1.5, "2 eV": 4.6, "3 eV": 2.9, "5 eV": 4.1}, "colour_CIELAB": {"L*": 54, "a*": 2, "b*": 7, "C*": 7}, "sunlight_absorbed_by_an_opaque_piece_percent": 74, "daylight_through_a_10_nm_film_percent": 63, "width_of_hyperbolic_range_eV": 0.79, "absorption_of_a_small_sphere_in_water_um2_per_um3": {"400 to 700 nm": 11, "700 to 1350 nm": 6.5}, "mean_interband_ε2_from_800_to_2500_nm": 0.7}, "structure": {"cell": {"a": 16.236, "b": 3.657, "c": 12.618, "beta": 127.42}, "sites": [["Y", "4i", 0.0724, 0, 0.718], ["Y", "4i", 0.1817, 0, 0.044], ["Y", "4i", 0.4563, 0, 0.8413], ["C", "2a", 0, 0, 0], ["C", "4i", 0.3747, 0, 0.1271], ["Cl", "2d", 0, 0.5, 0.5], ["Cl", "4i", 0.1238, 0, 0.3691], ["Cl", "4i", 0.2496, 0, 0.7437]], "relaxed_in": "r²SCAN", "starting_structure": "a calculated one, made by putting other elements into a structure from the Materials Project or the Crystallography Open Database and relaxing it with the learned potential PET-OMat"}, "ground_state": {"method": "r²SCAN", "program": "dft", "energy_above_hull_meV_per_atom": 0, "magnetic_order": "none"}, "notes_on_the_results": {"notes": ["The free electrons' plasma energy is 2.13 eV (2.8 along b, 2.4 along a and 0.6 perpendicular to the ab plane). The plasmon is given for light polarised in the direction in which the crystal conducts best. With the transitions between bands, the lowest plasmon lies at 1.02 eV, where that polarisation's ε₁ rises through zero and ε₂, with the free electrons' part, is 0.94.", "Up to 8 eV, the mean ε₂ of the transitions between bands has a local peak of 4.8 at 2.1 eV. For light polarised in the direction in which the crystal conducts best, the ε₂ of the transitions between bands is already over 1 at 0.3 eV, the lowest energy that is looked at, so no onset is given. But it falls under 1 higher up. Counting only energies below 5 eV, it stays there longest from 0.31 eV, and that stretch ends at 1.39 eV. It stays under 1 from the plasmon up to 1.39 eV, which is a clear window of 0.37 eV.", "At 633 nm, by axis, ε is 4.4 + 3.1i at 4° from a, 5.4 + 5.0i along b and 9.7 + 5.2i nearly perpendicular to the ab plane. Depending on the polarisation, the reflectance runs from 18 to 30%, a contrast of 12 points.", "Between 0.5 and 5 eV, a small sphere of it in water absorbs with its most prominent peak at 0.94 eV, where its cross-section for each volume is 45 μm² per μm³ and ε is −3.6 + 0.88i for the polarisation that absorbs most. The sphere's plasmon needs ε₁ near −3.5 and a small ε₂.", "From 0.3 eV, the lowest energy that is looked at, to 1.09 eV the crystal is hyperbolic: ε₁ is negative for one polarisation and positive for another, and in both larger in size than ε₂. The loss matters least at 0.76 eV, where ε is −9.4 + 1.9i along a and 7.0 + 1.0i perpendicular to the ab plane. Its upper end is set by the negative ε₁, and just beyond it ε is −0.46 + 0.49i along a."]}, "run_times": {"this_property": ["r²SCAN single point with independent-particle optics (14 atoms, 216 k-points, 108-point k-mesh for the optics, 173 bands, k·p interpolation between the k-points): 79 s on 16 vCPUs (Intel Xeon)."]}}